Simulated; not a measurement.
{"formula": "Dy2Te5O13", "space_group": "P-1", "property": "Bader charges", "method": {"name": "r²SCAN+rVV10, with Bader's analysis of the density", "program": "our DFT code", "known_error": "In our tests on ten compounds of lanthanides with 4f in the core, our DFT code's charge on the lanthanide was 0.03 to 0.08 e higher than VASP's, and no other element's differed by more."}, "notes": ["Sites are numbered by element in the order of the structure's list, and are given only where an element's atoms differ by 0.05 e or more.", "A Bader charge is not an oxidation state: in a salt it's usually smaller, and in an alloy it also counts how the atoms share the space.", "Our own script averages the atoms' charges, and gives any maximum of the density on a bond between two like atoms of a non-metal or metalloid to those atoms.", "The values leave out spin–orbit coupling.", "The remaining notes are on the crystal's structure and ground state.", "Dy is calculated as trivalent, with its 4f electrons held in the core, so their moment and levels are left out. Its PAW file is pslibrary's, regenerated with an added f projector that was set by agreement with VASP.", "The gap in r²SCAN+rVV10 is usually too narrow, but the 4f levels that are left out, above all Pr's and Tb's, can really lie inside a wide gap, and make the real one narrower still.", "The ground state's values with spin–orbit coupling are our DFT code's without it, plus the changes that VASP finds in r²SCAN, since our DFT code can't add it with our PAW files that hold 4f electrons in the core."], "structure": {"cell": {"a": 6.933, "b": 8.575, "c": 10.477, "alpha": 88.89, "beta": 86.71, "gamma": 74.99}, "sites": [["Dy", "2i", 0.0034, 0.2652, 0.2636], ["Dy", "2i", 0.4474, 0.4721, 0.3205], ["Te", "2i", 0.1237, 0.3464, 0.6071], ["Te", "2i", 0.1556, 0.8056, 0.1354], ["Te", "2i", 0.2743, 0.3944, 0.9815], ["Te", "2i", 0.2916, 0.8811, 0.4708], ["Te", "2i", 0.4321, 0.9039, 0.8038], ["O", "2i", 0.0466, 0.3494, 0.063], ["O", "2i", 0.0595, 0.0175, 0.1915], ["O", "2i", 0.0609, 0.8195, 0.5319], ["O", "2i", 0.0624, 0.2686, 0.7805], ["O", "2i", 0.1217, 0.49, 0.3933], ["O", "2i", 0.2361, 0.4946, 0.6844], ["O", "2i", 0.3113, 0.7338, 0.7911], ["O", "2i", 0.3299, 0.7427, 0.2688], ["O", "2i", 0.3339, 0.2231, 0.2777], ["O", "2i", 0.3353, 0.514, 0.1149], ["O", "2i", 0.3412, 0.9835, 0.6252], ["O", "2i", 0.4606, 0.1928, 0.0175], ["O", "2i", 0.4649, 0.6733, 0.4963]], "relaxed_in": "r²SCAN+rVV10", "starting_structure": "a measured one from the Crystallography Open Database"}, "values": {"mean_charges_e": {"Dy": 2.28, "Te": 2.41, "O": -1.28}, "charges_of_unlike_sites_e": {"Te1": 2.43, "Te2": 2.41, "Te3": 2.38, "Te4": 2.38, "Te5": 2.42, "O1": -1.27, "O2": -1.29, "O3": -1.28, "O4": -1.25, "O5": -1.28, "O6": -1.3, "O7": -1.29, "O8": -1.27, "O9": -1.29, "O10": -1.28, "O11": -1.26, "O12": -1.24, "O13": -1.29}, "mean_basin_volumes_Å3": {"Dy": 13.1, "Te": 17.7, "O": 14.3}}, "ground_state": {"method": "r²SCAN+rVV10", "program": "our DFT code", "energy_above_hull_meV_per_atom": 7, "magnetic_order_without_4f_moments": "none"}, "run_times": {"this_property": ["Our DFT code, r²SCAN+rVV10 single point with Bader charges (40 atoms, 72 k-points): 55 s on 16 vCPUs (AMD EPYC)."]}}